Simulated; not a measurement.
{"formula": "Rb2TcF7", "space_group": "Pmmn", "property": "refractive index and optical absorption", "method": {"name": "r²SCAN by independent particles, moved to HSE06's gap, without excitons, local fields, phonons or spin–orbit coupling", "program": "dft", "known_error": "We have no test on magnets, and in our tests on 54 other crystals with direct gaps over 1.2 eV, it missed the refractive index measured below the gap by 3% on average."}, "notes": ["In a magnet one shift for all transitions is crude, and those within an ion's own shell, which colour many such crystals, are missing.", "The onsets share the error of HSE06's gap. In our one test on a magnet of a 4d or 5d metal HSE06's gap was about 2 eV wider than the measured one, and in 44 magnetic insulators of 3d metals it missed by 0.7 eV on average.", "The remaining notes are on the crystal's structure and ground state.", "r²SCAN can choose the wrong magnetic order, or give one to a crystal that really has none."], "caution": "The crystal's structure or ground state is in some doubt; see the notes after the results.", "values": {"refractive_index_at_long_wavelengths": 1.53, "electronic_permittivity": 2.33, "refractive_index_at_589_nm": 1.54, "refractive_index_at_589_nm_by_polarisation": {"along a": 1.52, "along b": 1.55, "along c": 1.55}, "birefringence_at_long_wavelengths": 0.031, "birefringence_at_589_nm": 0.033, "abbe_number": 48, "onset_of_direct_absorption_at_1_per_μm_eV": 3.94, "onset_above_band_gap_eV": 0.02, "onset_of_direct_absorption_at_10_per_μm_eV": 6.49, "direct_absorption_at_589_nm_per_μm": 0, "efficiency_of_an_ideal_solar_cell_0.5_μm_thick_by_direct_absorption_percent": 0.0}, "structure": {"origin_choice": 2, "cell": {"a": 5.857, "b": 5.973, "c": 10.304}, "sites": [["Rb", "2a", 0.25, 0.25, 0.1392], ["Rb", "2b", 0.25, 0.75, 0.5071], ["Tc", "2a", 0.25, 0.25, 0.736], ["F", "2a", 0.25, 0.25, 0.547], ["F", "4e", 0.25, 0.0567, 0.8863], ["F", "8g", 0.0106, 0.0355, 0.6992]], "relaxed_in": "r²SCAN", "starting_structure": "a guess, made by putting other elements into another crystal's structure, and relaxing or resizing it with learned potentials"}, "ground_state": {"method": "r²SCAN", "program": "dft", "energy_above_hull_meV_per_atom": 0, "magnetic_order": "antiferromagnetic"}, "notes_on_the_results": {"notes": ["Every transition is moved up by 1.59 eV, which makes the least direct gap 3.93 eV, as in HSE06. That is also its band gap.", "The transition across r²SCAN's least direct gap is forbidden or nearly so: its Kane energy 2|p|²/m is under 0.01 eV. The first transition at that point whose mean Kane energy is 1 eV or more lies 2.92 eV higher.", "Some polarisation reaches 1 per μm at 3.93 eV, and each has done so by 4.90 eV. But they don't all reach it at once until 6.39 eV. By axis, it is first reached at 3.93 eV along a, 3.95 eV along b and 4.90 eV along c.", "Up to 11 eV, the mean ε₂, smoothed by 0.1 eV, has 6 peaks, of which the lowest in energy and the most prominent are 1.4 at 6.9 eV, 3.3 at 8.4 eV, 4.6 at 9.1 eV and 3.6 at 9.8 eV.", "The remaining notes are on the crystal's structure and ground state.", "Without a U, the gap in r²SCAN of a compound with moments on an open d shell can be several times too narrow."]}, "run_times": {"this_property": ["HSE06 single point with band energies (40 atoms, 8 k-points, bands at 5 k-points, spin-polarised): 35 s on 32 vCPUs (Intel Xeon).", "r²SCAN single point with independent-particle optics (40 atoms, 72 k-points, 36-point k-mesh for the optics, 326 bands, k·p interpolation between the k-points, spin-polarised): 1.8 min on 16 vCPUs (Intel Xeon).", "r²SCAN single point with independent-particle optics (40 atoms, 72 k-points, 1 k-point for the optics, 81 empty bands, spin-polarised): 82 s on 16 vCPUs (Intel Xeon).", "Together these used 69 vCPU-minutes."]}}